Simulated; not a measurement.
{"formula": "FePd3", "space_group": "Imm2", "property": "Bader charges", "method": {"name": "r²SCAN, with Bader's analysis of the density", "program": "our DFT code", "known_error": "In our tests on over 100 crystals, our DFT code's and VASP's mean charges of an element differed by 0.01 e in the median, and by about 0.3 e at most, in perchlorates, where our DFT code's match a calculation with all the electrons."}, "notes": ["Sites are numbered by element in the order of the structure's list, and are given only where an element's atoms differ by 0.05 e or more.", "A Bader charge is not an oxidation state: in a salt it's usually smaller, and in an alloy it also counts how the atoms share the space.", "Our own script averages the atoms' charges, and gives any maximum of the density on a bond between two like atoms of a non-metal or metalloid to those atoms.", "Electrons between the atoms, as in an electride, count as an atom's unless the density has a maximum there.", "The remaining notes are on the crystal's structure and ground state.", "r²SCAN puts the magnetic metals Cr, Fe and Co too low in energy beside many of their compounds, so one that has been made can seem unstable, most of all where that element is among its competing phases.", "r²SCAN can give a metal moments that are too large, or that the real one lacks, and can choose the wrong order."], "caution": "The crystal's structure or ground state is in some doubt; see the notes after the results.", "values": {"mean_charges_e": {"Fe": 0.77, "Pd": -0.26}, "charges_of_unlike_sites_e": {"Pd1": -0.3, "Pd2": -0.24}, "mean_basin_volumes_Å3": {"Fe": 10.8, "Pd": 15.7}}, "structure": {"cell": {"a": 2.819, "b": 8.86, "c": 4.639}, "sites": [["Fe", "2a", 0, 0, 0], ["Pd", "2b", 0, 0.5, 0.024], ["Pd", "4d", 0, 0.2651, 0.6254]], "relaxed_in": "r²SCAN", "starting_structure": "a calculated one from the Alexandria database"}, "ground_state": {"method": "r²SCAN", "program": "our DFT code", "energy_above_hull_meV_per_atom": 57, "magnetic_order": "ferromagnetic"}, "notes_on_the_results": {"notes": ["The remaining notes are on the crystal's structure and ground state.", "Another structure of this formula, one from the Materials Project in space group Pm-3m, lies 55 meV per atom below the crystal."]}, "run_times": {"this_property": ["Our DFT code, r²SCAN single point with Bader charges (4 atoms, 3,645 k-points, spin-polarised): 60 s on 16 vCPUs (AMD EPYC)."]}}